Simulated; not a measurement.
{"formula": "Y2Pt", "space_group": "Cmc2_1", "property": "plasma frequency and Fermi velocity", "method": {"name": "r²SCAN", "program": "The DFT code and BoltzTraP2 26.3.1", "known_error": "In our tests on 28 metals, its plasma frequencies missed the measured ones by 13% in the median and were mostly too high, most of all in the magnets Fe and FeSn, at 1.7 and 2.6 times the measured."}, "notes": ["BoltzTraP2 interpolated the bands from 2620 irreducible k-points. The sums over the Fermi surface are at 300 K, without spin–orbit coupling. The plasma frequency is Drude's, unscreened. All electrons are taken to have one mean free path λ, which isn't calculated. Correlations that make electrons heavier are left out.", "These are the figures of the magnetic order that is given, and can change much with that order."], "caution": "The crystal's structure or ground state is in some doubt; see the notes after the results.", "values": {"plasma_frequency_eV": 2.55, "rms_fermi_velocity_1e5_m_per_s": 2.79, "resistivity_times_mean_free_path_1e-16_ohm_m2": 24.4, "lowest_plasma_frequency_eV": 1.83, "highest_plasma_frequency_eV": 3.22, "resistivity_times_mean_free_path_along_best_axis_1e-16_ohm_m2": 16.7, "resistivity_times_mean_free_path_along_worst_axis_1e-16_ohm_m2": 38.7}, "structure": {"cell": {"a": 3.731, "b": 12.473, "c": 6.764}, "sites": [["Y", "4a", 0, 0.0194, 0], ["Y", "4a", 0, 0.2858, 0.1748], ["Pt", "4a", 0, 0.3825, 0.7756]], "relaxed_in": "r²SCAN", "starting_structure": "a calculated one from the Alexandria database"}, "ground_state": {"method": "r²SCAN", "program": "dft", "energy_above_hull_meV_per_atom": 53, "magnetic_order": "antiferromagnetic"}, "notes_on_the_results": {"notes": ["The plasma frequency is 3.22 eV along a, 2.41 along b and 1.83 along c, with a root mean square of 2.55. On their own k-mesh, these sums have 0.84 states per eV and atom at the Fermi level.", "The resistivity times λ is 16.7 × 10⁻¹⁶ Ω m² along a, 26.9 along b and 38.7 along c, with a harmonic mean of 24.4.", "The remaining notes are on the crystal's structure and ground state.", "The crystal lies 53 meV per atom above another structure of this formula, one from the Materials Project in space group Pnma.", "Only some starts reach its moments, and DFT often gives such a metal moments that the real one lacks, so this one's may not be real."]}, "run_times": {"this_property": ["r²SCAN single point with band energies, 10 runs (6 atoms, 600 k-points, spin-polarised): from 48 s (bands at 357 k-points) to 2.2 min (bands at 873 k-points) on 16 vCPUs (Intel Xeon), summing to 13 min.", "BoltzTraP2, band interpolation and Boltzmann transport, 4 runs (6 atoms, 10 bands): from 7 s (148 irreducible k-points) to 43 s (2,620 irreducible k-points) on 4 vCPUs (AMD EPYC), summing to 72 s.", "Together these used 3.4 vCPU-hours."]}}